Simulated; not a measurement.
{"material": "Ta(110) on O-ended PdCoO₂(0001) (delafossite structure)", "family": "metal films on ceramics with which they would react", "design": {"metal": "Ta(110)", "substrate": "PdCoO2(0001):O"}, "interface": "Ta(110) on O-ended PdCoO₂(0001) (delafossite structure)", "metal_structure": "bcc", "model": "A clean film on a clean face, at 0 K. It is strained to a common cell with at least six of its atoms to a layer, and never to a smaller one or a multiple of that, even where the two lattices match, so it usually meets the face at many different sites. The work of adhesion is the work to part them, or twice the metal's surface energy if that is less. The contact angle follows from it by the Young–Dupré equation.", "method": "r²SCAN+rVV10 with PAW at 450 eV, in the DFT code. The learned potential PET-MAD searched for the face's reconstruction and the film's placing, and DFT relaxed the lowest that it found, with the ceramic's lower half held and the film's outer layers rigid. There is no dipole correction. Each material's crystal and surface energy, and an insulator's band edges, were calculated once beforehand, and aren't among this design's timed runs.", "check_against_measurements": {"summary": "This method failed its check. On 45 pairs that would react, changes in the work of adhesion were 1.3 J/m² from those of liquid drops, mostly read at second hand, where 0.45 was allowed and predicting none gives 0.94. Under half of the large changes had the right sign. The drops' works were divided by 0.78, for temperature. A real drop lies on the products of its reaction, while this film lies on the unreacted crystal. The angle was not scored, and the height and any barrier are unchecked.", "properties": {}}, "warnings": ["This face's ending names its highest atoms, or an ionic crystal's highest cation, which needn't make up its whole outer plane."], "caution": "Some of these results are doubtful; see the notes after them.", "work_of_adhesion_J_per_m2": 5.28, "work_to_part_J_per_m2": 5.28, "work_to_part_before_sides_relax_J_per_m2": 6.74, "work_to_part_by_PET_MAD_J_per_m2": 4.62, "given_back_as_sides_relax_J_per_m2": {"film": 0.06, "ceramic": 1.4}, "contact_angle_degrees": 32, "metal_surface_energy_J_per_m2": 2.86, "ceramic_surface_energy_mean_of_both_faces_J_per_m2": 2.5, "first_layer_above_highest_ceramic_atom_angstrom": 1.53, "first_layer_to_nearest_ceramic_atom": {"Ta–Pd": {"least_angstrom": 5.78, "mean_angstrom": 5.94, "film_atoms": 11, "film_atoms_near_the_least": 11, "near_means_within_angstrom": 0.35}, "Ta–O": {"least_angstrom": 2.01, "mean_angstrom": 2.1, "film_atoms": 11, "film_atoms_near_the_least": 11, "near_means_within_angstrom": 0.35}, "Ta–Co": {"least_angstrom": 2.84, "mean_angstrom": 3.08, "film_atoms": 11, "film_atoms_near_the_least": 8, "near_means_within_angstrom": 0.35}}, "in_the_top_angstrom_of_a_cell_of_the_bare_face": "1 O and 1 Co", "area_angstrom2": 82.3, "film_principal_strains": [0.0192, -0.0443], "angle_as_laid_between_film_shortest_in_plane_bond_and_face_shortest_repeat_degrees": 13.9, "k_mesh": [3, 3, 1], "crystals": ["PdCoO₂ is indexed in R-3m, with a = 2.814 Å, c = 17.721 Å, as DFT relaxed it. It started from the Materials Project's entry mp-18919, which PET-MAD relaxed first."], "structure_relaxed_by_PET_MAD": {"cell_angstrom": [[-4.221, -7.31, 0.0], [8.441, -4.873, 0.0], [0.0, 0.0, 29.921]], "elements": ["Pd", "Pd", "Pd", "Pd", "Pd", "Pd", "Pd", "Pd", "Pd", "Pd", "Pd", "Pd", "O", "O", "O", "O", "O", "O", "O", "O", "O", "O", "O", "O", "Co", "Co", "Co", "Co", "Co", "Co", "Co", "Co", "Co", "Co", "Co", "Co", "O", "O", "O", "O", "O", "O", "O", "O", "O", "O", "O", "O", "Pd", "Pd", "Pd", "Pd", "Pd", "Pd", "Pd", "Pd", "Pd", "Pd", "Pd", "Pd", "O", "O", "O", "O", "O", "O", "O", "O", "O", "O", "O", "O", "Co", "Co", "Co", "Co", "Co", "Co", "Co", "Co", "Co", "Co", "Co", "Co", "O", "O", "O", "O", "O", "O", "O", "O", "O", "O", "O", "O", "Ta", "Ta", "Ta", "Ta", "Ta", "Ta", "Ta", "Ta", "Ta", "Ta", "Ta", "Ta", "Ta", "Ta", "Ta", "Ta", "Ta", "Ta", "Ta", "Ta", "Ta", "Ta", "Ta", "Ta", "Ta", "Ta", "Ta", "Ta", "Ta", "Ta", "Ta", "Ta", "Ta", "Ta", "Ta", "Ta", "Ta", "Ta", "Ta", "Ta", "Ta", "Ta", "Ta", "Ta"], "positions_angstrom": [[0.003, -6.494, 5.5], [-1.404, -4.057, 5.5], [4.223, -8.931, 5.5], [2.816, -6.494, 5.5], [1.41, -4.057, 5.5], [0.003, -1.62, 5.5], [5.63, -6.494, 5.5], [4.223, -4.057, 5.5], [-1.404, -8.931, 5.5], [-2.811, -6.494, 5.5], [2.816, -11.367, 5.5], [1.41, -8.931, 5.5], [0.001, -6.498, 7.548], [-1.406, -4.061, 7.548], [4.221, -8.934, 7.548], [2.814, -6.498, 7.548], [1.407, -4.061, 7.548], [0.001, -1.624, 7.548], [5.628, -6.498, 7.548], [4.221, -4.061, 7.548], [-1.406, -8.934, 7.548], [-2.813, -6.498, 7.548], [2.814, -11.371, 7.548], [1.407, -8.934, 7.548], [-1.406, -7.31, 8.507], [-2.813, -4.873, 8.507], [2.814, -9.747, 8.507], [1.407, -7.31, 8.507], [0.0, -4.873, 8.507], [-1.406, -2.436, 8.507], [4.221, -7.31, 8.507], [2.814, -4.873, 8.507], [1.407, -2.436, 8.507], [-4.22, -7.31, 8.507], [5.628, -4.873, 8.507], [0.0, -9.747, 8.507], [-1.407, -5.686, 9.472], [5.627, -8.123, 9.472], [2.814, -8.123, 9.472], [1.407, -5.686, 9.472], [0.0, -3.249, 9.472], [7.034, -5.686, 9.472], [4.22, -5.686, 9.472], [2.814, -3.249, 9.472], [1.407, -0.812, 9.472], [4.22, -10.559, 9.472], [5.627, -3.249, 9.472], [-0.0, -8.123, 9.472], [-1.408, -5.683, 11.46], [5.616, -8.126, 11.464], [2.809, -8.13, 11.468], [1.404, -5.692, 11.459], [-0.009, -3.24, 11.454], [7.023, -5.684, 11.468], [4.21, -5.7, 11.468], [2.806, -3.251, 11.454], [1.404, -0.807, 11.462], [4.209, -10.565, 11.467], [5.616, -3.258, 11.462], [-0.002, -8.123, 11.461], [-1.412, -5.681, 13.478], [5.6, -8.131, 13.487], [2.807, -8.133, 13.498], [1.398, -5.697, 13.473], [-0.02, -3.23, 13.459], [7.013, -5.678, 13.504], [4.197, -5.722, 13.5], [2.798, -3.252, 13.456], [-2.821, -8.107, 13.484], [4.194, -10.579, 13.502], [1.384, -10.58, 13.477], [-0.006, -8.116, 13.477], [-0.015, -6.484, 14.417], [-1.419, -4.059, 14.415], [4.214, -8.953, 14.434], [2.786, -6.516, 14.431], [1.386, -4.056, 14.395], [-0.009, -1.618, 14.417], [5.616, -6.503, 14.434], [4.186, -4.08, 14.417], [-1.414, -8.938, 14.412], [-2.825, -6.503, 14.404], [2.784, -11.373, 14.433], [1.38, -8.955, 14.415], [-1.387, -7.337, 15.577], [-2.818, -4.886, 15.535], [2.802, -9.672, 15.565], [1.368, -7.377, 15.575], [-0.026, -4.841, 15.461], [-1.401, -2.428, 15.489], [4.254, -7.323, 15.819], [2.747, -4.895, 15.468], [1.422, -2.431, 15.454], [-4.308, -7.34, 15.801], [5.555, -4.84, 15.591], [-0.014, -9.777, 15.457], [4.952, -5.86, 17.313], [5.377, -8.762, 17.342], [2.339, -5.103, 17.435], [2.696, -8.078, 17.239], [2.937, -10.935, 17.257], [7.619, -6.505, 17.304], [-0.339, -4.562, 17.437], [-0.021, -7.36, 17.272], [4.465, -2.862, 17.42], [-2.768, -6.702, 17.23], [1.8, -2.304, 17.437], [6.1, -4.721, 19.659], [6.471, -7.608, 19.668], [3.413, -4.049, 19.741], [3.774, -6.954, 19.656], [4.163, -9.83, 19.631], [0.356, -0.504, 19.655], [0.717, -3.396, 19.743], [1.074, -6.288, 19.693], [1.52, -9.13, 19.671], [-1.622, -5.629, 19.688], [-1.164, -8.462, 19.687], [4.937, -5.829, 22.091], [5.321, -8.709, 22.091], [2.252, -5.164, 22.091], [2.635, -8.044, 22.091], [3.019, -10.924, 22.091], [7.623, -6.493, 22.091], [-0.434, -4.5, 22.091], [-0.051, -7.379, 22.091], [4.554, -2.949, 22.091], [-2.736, -6.715, 22.091], [1.868, -2.284, 22.091], [6.088, -4.721, 24.421], [6.472, -7.601, 24.421], [3.403, -4.057, 24.421], [3.786, -6.936, 24.421], [4.17, -9.816, 24.421], [0.333, -0.512, 24.421], [0.717, -3.392, 24.421], [1.1, -6.272, 24.421], [1.484, -9.152, 24.421], [-1.585, -5.607, 24.421], [-1.202, -8.487, 24.421]]}, "structure_relaxed_by_DFT": {"cell_angstrom": [[-4.221, -7.31, 0.0], [8.441, -4.873, 0.0], [0.0, 0.0, 29.921]], "elements": ["Pd", "Pd", "Pd", "Pd", "Pd", "Pd", "Pd", "Pd", "Pd", "Pd", "Pd", "Pd", "O", "O", "O", "O", "O", "O", "O", "O", "O", "O", "O", "O", "Co", "Co", "Co", "Co", "Co", "Co", "Co", "Co", "Co", "Co", "Co", "Co", "O", "O", "O", "O", "O", "O", "O", "O", "O", "O", "O", "O", "Pd", "Pd", "Pd", "Pd", "Pd", "Pd", "Pd", "Pd", "Pd", "Pd", "Pd", "Pd", "O", "O", "O", "O", "O", "O", "O", "O", "O", "O", "O", "O", "Co", "Co", "Co", "Co", "Co", "Co", "Co", "Co", "Co", "Co", "Co", "Co", "O", "O", "O", "O", "O", "O", "O", "O", "O", "O", "O", "O", "Ta", "Ta", "Ta", "Ta", "Ta", "Ta", "Ta", "Ta", "Ta", "Ta", "Ta", "Ta", "Ta", "Ta", "Ta", "Ta", "Ta", "Ta", "Ta", "Ta", "Ta", "Ta", "Ta", "Ta", "Ta", "Ta", "Ta", "Ta", "Ta", "Ta", "Ta", "Ta", "Ta", "Ta", "Ta", "Ta", "Ta", "Ta", "Ta", "Ta", "Ta", "Ta", "Ta", "Ta"], "positions_angstrom": [[0.003, -6.494, 5.5], [-1.404, -4.057, 5.5], [4.223, -8.931, 5.5], [2.816, -6.494, 5.5], [1.41, -4.057, 5.5], [0.003, -1.62, 5.5], [5.63, -6.494, 5.5], [4.223, -4.057, 5.5], [-1.404, -8.931, 5.5], [-2.811, -6.494, 5.5], [2.816, -11.367, 5.5], [1.41, -8.931, 5.5], [0.001, -6.498, 7.548], [-1.406, -4.061, 7.548], [4.221, -8.934, 7.548], [2.814, -6.498, 7.548], [1.407, -4.061, 7.548], [0.001, -1.624, 7.548], [5.628, -6.498, 7.548], [4.221, -4.061, 7.548], [-1.406, -8.934, 7.548], [-2.813, -6.498, 7.548], [2.814, -11.371, 7.548], [1.407, -8.934, 7.548], [-1.406, -7.31, 8.507], [-2.813, -4.873, 8.507], [2.814, -9.747, 8.507], [1.407, -7.31, 8.507], [0.0, -4.873, 8.507], [-1.406, -2.436, 8.507], [4.221, -7.31, 8.507], [2.814, -4.873, 8.507], [1.407, -2.436, 8.507], [-4.22, -7.31, 8.507], [5.628, -4.873, 8.507], [0.0, -9.747, 8.507], [-1.407, -5.686, 9.472], [5.627, -8.123, 9.472], [2.814, -8.123, 9.472], [1.407, -5.686, 9.472], [0.0, -3.249, 9.472], [7.034, -5.686, 9.472], [4.22, -5.686, 9.472], [2.814, -3.249, 9.472], [1.407, -0.812, 9.472], [4.22, -10.559, 9.472], [5.627, -3.249, 9.472], [0.0, -8.123, 9.472], [-1.404, -5.687, 11.466], [5.62, -8.13, 11.476], [2.816, -8.129, 11.476], [1.408, -5.694, 11.463], [-0.012, -3.247, 11.46], [7.024, -5.684, 11.477], [4.218, -5.701, 11.472], [2.808, -3.248, 11.452], [1.4, -0.807, 11.462], [4.21, -10.565, 11.476], [5.62, -3.254, 11.465], [0.001, -8.123, 11.463], [-1.412, -5.7, 13.476], [5.613, -8.139, 13.5], [2.823, -8.137, 13.504], [1.412, -5.71, 13.468], [-0.027, -3.244, 13.458], [7.012, -5.673, 13.506], [4.22, -5.719, 13.494], [2.805, -3.245, 13.441], [-2.838, -8.11, 13.474], [4.198, -10.577, 13.503], [1.404, -10.565, 13.475], [-0.001, -8.118, 13.472], [-0.003, -6.492, 14.41], [-1.413, -4.08, 14.426], [4.224, -8.962, 14.446], [2.816, -6.518, 14.427], [1.395, -4.062, 14.378], [-0.015, -1.623, 14.412], [5.625, -6.507, 14.448], [4.202, -4.064, 14.398], [-1.417, -8.932, 14.398], [-2.83, -6.517, 14.412], [2.789, -11.364, 14.443], [1.391, -8.94, 14.419], [-1.406, -7.346, 15.588], [-2.812, -4.919, 15.553], [2.801, -9.674, 15.586], [1.389, -7.363, 15.592], [0.013, -4.879, 15.444], [-1.406, -2.447, 15.514], [4.282, -7.349, 15.783], [2.803, -4.877, 15.427], [1.396, -2.437, 15.416], [-4.317, -7.303, 15.789], [5.578, -4.822, 15.582], [-0.033, -9.749, 15.434], [4.942, -5.833, 17.308], [5.37, -8.704, 17.32], [2.287, -5.127, 17.357], [2.682, -8.042, 17.252], [2.991, -10.915, 17.296], [7.676, -6.468, 17.295], [-0.375, -4.514, 17.397], [-0.032, -7.354, 17.269], [4.522, -2.918, 17.373], [-2.75, -6.673, 17.242], [1.875, -2.275, 17.369], [6.102, -4.719, 19.683], [6.498, -7.581, 19.684], [3.415, -4.052, 19.721], [3.791, -6.938, 19.677], [4.183, -9.807, 19.671], [0.366, -0.485, 19.68], [0.743, -3.374, 19.722], [1.092, -6.275, 19.695], [1.523, -9.127, 19.679], [-1.594, -5.606, 19.691], [-1.158, -8.456, 19.693], [4.955, -5.819, 22.039], [5.339, -8.699, 22.039], [2.27, -5.155, 22.039], [2.653, -8.034, 22.039], [3.037, -10.914, 22.039], [7.641, -6.484, 22.039], [-0.416, -4.49, 22.039], [-0.033, -7.37, 22.039], [4.572, -2.939, 22.039], [-2.718, -6.705, 22.039], [1.886, -2.275, 22.039], [6.106, -4.712, 24.369], [6.49, -7.591, 24.369], [3.421, -4.047, 24.369], [3.804, -6.927, 24.369], [4.188, -9.807, 24.369], [0.351, -0.503, 24.369], [0.735, -3.382, 24.369], [1.118, -6.262, 24.369], [1.502, -9.142, 24.369], [-1.567, -5.598, 24.369], [-1.184, -8.478, 24.369]]}, "notes_on_the_results": {"known_limit": "There is no Hubbard U, and no spin unless the metal is a magnet, so the oxide's metal ions at the cut face may be poorly described. ", "warnings": ["The ceramic's top, from which the height is taken, is at its highest O, and 0.46 Å above the bare face's. Of the atoms in its outer 1 Å, 11 of 12 O have risen by 0.10 to 0.47 Å. The rest have kept their heights within 0.1 Å.", "The ceramic itself would cleave for less than the work of adhesion, at 5.01 J/m².", "By PET-MAD's energies of known phases, these two would react, by 0.93 eV an atom. This is their contact before any new phase has grown."]}, "run_times": ["search of a film's placings with PET-MAD (140 atoms): 168 s on 16 vCPUs (AMD EPYC).", "r²SCAN+rVV10 relaxation of a slab, 5 runs (44 to 140 atoms): 41 to 3,748 s each on 16 vCPUs (Intel Xeon)."]}